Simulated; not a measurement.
{"fragment": "CoCl2", "formula": "CoCl2", "covered_by": "H*, 18 in the cell, or 15.4 a nm²", "face": "CoSi(100)", "about": "Part of a network of reactions for the thermal atomic layer deposition of CoSi on itself. The slab was cut from the crystal at rev-vdW-DF2's lattice (a = 4.419 Å), and is 7.5 Å thick, with its lowest 50% of atoms held and Co and Si outermost. In rev-vdW-DF2 it had the lowest surface energy, by only 1 to 3%, of 29 endings of 6 low-index faces that aren't polar, each in its smallest cell, at chemical potentials midway between those of the film's equilibria with its two neighbouring solids. In rev-vdW-DF2's tests of this slab with Cl, CO and an adatom, a finer k-mesh than the energies' moved an energy of adsorption by up to 0.008 eV (0.5%), a wider cell (where the site was the same) by 0.005 eV (0.3%), and more held layers by 0.01 eV (0.7%), where the percentages are of those energies' mean size. The clean slab has no moment in rev-vdW-DF2, but r²SCAN+rVV10 has a magnetic state that is 20 meV an atom lower, which isn't used.", "method": "Plane-wave PAW DFT in our DFT code. rev-vdW-DF2 made the structures and vibrations, from starts that learned potentials proposed, and r²SCAN+rVV10, optB88-vdW and RPBE are single points on those structures. optB88-vdW is close kin to rev-vdW-DF2, so their agreement shows little. RPBE has no dispersion, so it binds large fragments too weakly, to the slab and to each other. A star marks what is adsorbed. Energies are electronic, with no zero-point energy unless they say so. PET-MAD ran with D3 dispersion. The slab is Co48Si48, with its lowest 48 atoms held, in a cell of 1.17 nm² by 25 Å, with a dipole correction. Its k-mesh is 2×2 shifted for structures and 3×3 for energies, which are extrapolated from a Gaussian smearing of 0.2 eV. Each energy had a search for lower electronic states. rev-vdW-DF2's also tested for a magnet, and the other methods have spin only where it found one. In a bond or a structure the slab's atoms are marked (s) and the layer's (l), and z is from the slab's highest atom under the layer alone. Atoms count as bonded within 1.22 times the sum of their covalent radii plus 0.1 Å, and hollows of different stacking aren't told apart. Wavenumbers are with the slab held still, so by the reduced mass the stretch of a bond to one of its atoms is too low, by up to about half where that atom is much the lighter. The layer is held still too, so the stretch of a heavy atom's bond to one of its light atoms can be several times too low. The layer's copies are spectators, and whatever the equation names is added to them. Every structure has that same count, which stay whole on the slab but are arranged anew, and its energy is taken against the layer alone, as its own search arranged it, which needn't be the lowest way. What is added can squeeze the spectators into the rest of a small cell, which can cost more than on a wide face at this coverage. Only a metal atom that is added, bare or in a complex, may bond to spectators, and not if one of its ligands is their like. Any other bond to one counts as another species, and so as another step. Whether such a layer would form, or last at a process's temperature, isn't tested here.", "the_layer_alone_in_rev-vdW-DF2": {"copies_by_their_bonds": {"H to 1 Co and 1 Si": 16, "H to 1 Co": 2}}, "known_errors": ["Against 9 binding energies of H, O and small molecules on Ru, Rh and Ir, derived from measurements, the mean absolute error was 0.33 eV (29% of the mean size) in rev-vdW-DF2, 0.49 (43%) in r²SCAN+rVV10, 0.33 (29%) in optB88-vdW and 0.29 (25%) in RPBE. In rev-vdW-DF2, all of them were too strong. RPBE's error is mostly that of NH₃ and two alkanes, which it binds too weakly or not at all. In rev-vdW-DF2, 7 differences between them of over 0.2 eV (0.61 on average) were 25% off, and 100% had the right sign. So rev-vdW-DF2 missed our pass mark (0.2 eV and 25%, with differences under 50% off and 85% right in sign). Trends between faces are barely tested. No measured case had a halogen, a precursor or a large ligand, or was on Mo or a compound.", "In all 26 whole reactions that were checked against tabulated enthalpies (of metal halides, carbonyls and RuO₄), all four methods put the way from the gaseous precursor to the film too far uphill, by a mean 1.6 to 1.9 eV a molecule (47% to 57% of the mean size). Their spread doesn't show this error, and how it's shared among the steps is unknown.", "That check is of clean faces. Among spectators only two values were checked, water's binding among O on Ru and CO's barrier to burning among O on Rh (with 0.44 of a layer, against the measured 0.5), and the mean absolute error was 0.18 eV (20% of the mean size) in rev-vdW-DF2, 0.33 (37%) in r²SCAN+rVV10, 0.18 (21%) in optB88-vdW and 0.27 (30%) in RPBE. These are too few for a pass.", "A lower arrangement may exist. A fragment that is no step's reactant has seldom had such a start.", "Of 161 random states and tops on covered faces, a search twice as long from another seed found one lower by over 0.1 eV for 29 (18%), by 1.12 eV at most, and only a higher one for 25. It found one for 1 of the 2 that had none.", "In 14 random cases with no spin in the narrower cells, VASP's r²SCAN+rVV10 gave the saddles' heights over their two ends within 0.008 eV of this program's on average (1.0% of their mean size), and 0.04 eV at worst."], "search": "The learned potential PET-MAD relaxed 56 starts, and then 32 changes to the lowest. The starts brought the free molecule down onto the layer or into a hole in it, or took its poses from the clean face, so a lower form may lie behind a barrier. Some were set aside, as two spectators came within bonding distance (21 starts). Another learned potential relaxed the lowest again. DFT relaxed 5 of the proposed structures.", "reaction": "CoCl2(g) → CoCl2*", "its_energy_eV": {"covered": {"rev-vdW-DF2": -2.91, "r²SCAN+rVV10": -2.27, "optB88-vdW": -2.76, "RPBE": -1.5, "range": "1.41 eV, 60% of their mean size (0.64 eV without RPBE)", "signs": "agree"}, "clean": {"rev-vdW-DF2": -3.98, "r²SCAN+rVV10": -3.44, "optB88-vdW": -3.85, "RPBE": -2.61}}, "rise_from_the_clean_face_eV": {"rev-vdW-DF2": 1.06, "r²SCAN+rVV10": 1.17, "optB88-vdW": 1.09, "RPBE": 1.11, "range": "0.11 eV, 10% of their mean size (0.11 eV without RPBE)", "signs": "agree"}, "entrance": "PET-MAD pressed the molecule through the layer onto the slab and lifted it off in several ways, and DFT relaxed only the highest point of the lowest one or two, with the height of its centre held and springs that keep its bonds from stretching far, which can raise it. A point whose layer then moved by over 0.8 Å is passed over, so the easiest way in may be lower. It lay 3.8 Å from the slab, and at -0.69 eV against the free molecule in rev-vdW-DF2. So no clear barrier over the gas was seen, but the potential may hide one further in.", "in_rev-vdW-DF2": {"bonded": "Co to 2 Co and 2 Si; Cl to 1 Co; Co to a spectator's H", "bonded_on_the_clean_face": "Co to 3 Co and 2 Si; Cl to 1 Co (×2)", "bonds_to_the_slab_Å": {"Co1–Si(s)": [2.19, 2.28], "Co1–Co(s)": [2.51, 2.72], "Cl3–Co(s)": [2.26]}, "own_bonds_Å": {"Co1–Cl2": 2.17, "Co1–Cl3": 2.22}, "bader_charge_e": -0.79, "bader_charges_e": {"Co1": 0.17, "Cl2": -0.5, "Cl3": -0.46}, "work_function_eV": {"the_layer_alone": 4.63, "with_it": 5.43}, "wavenumbers_cm-1": "50 75 97 163 186 210 239 316 375", "to_the_nearest_spectators_Å": ["Co1–H(l) 1.57", "Cl2–H(l) 2.80", "Cl2–H(l) 3.18"], "structure_Å": "Co1 0.00 0.00 1.17; Cl2 -0.36 -1.20 2.93; Cl3 0.61 1.90 2.15; Co(s) 0.07 -1.69 -0.97; Si(s) -0.88 0.51 -0.87; Si(s) 1.79 -0.12 -0.09; Co(s) 0.66 2.06 -0.10; H(l) 0.09 -1.48 0.65; H(l) -2.19 -2.24 1.09; H(l) -0.27 -3.82 1.13"}, "run_times": ["a search for a fragment's layers with the learned potential PET-MAD (124 atoms): 2,853 s on 16 vCPUs (AMD EPYC).", "anneals by molecular dynamics, and relaxations with a learned potential, and not DFT (114 atoms): 165 s on one shared H100.", "relaxations with a learned potential, and not DFT, 2 runs (114 to 117 atoms): 1 to 2 s each on one shared H100.", "rev-vdW-DF2 relaxation of a slab in our DFT code, 9 runs (114 to 117 atoms): 75 to 910 s each on 16 vCPUs (AMD EPYC, Intel Xeon).", "rev-vdW-DF2 single point on a slab in our DFT code, with a search for lower electronic states, 5 runs (114 to 117 atoms): 86 to 611 s each on 16 vCPUs (AMD EPYC, Intel Xeon).", "a search for a fragment's poses with the learned potential PET-MAD (99 atoms): 795 s on 16 vCPUs (AMD EPYC).", "a search for a fragment's poses among spectators with the learned potential PET-MAD (117 atoms): 805 s on 16 vCPUs (Intel Xeon).", "r²SCAN+rVV10 single point on a slab in our DFT code, with a search for lower electronic states, 3 runs (114 to 117 atoms): 134 to 762 s each on 16 vCPUs (AMD EPYC, Intel Xeon).", "optB88-vdW single point on a slab in our DFT code, with a search for lower electronic states, 2 runs (114 to 117 atoms): 101 to 153 s each on 16 vCPUs (Intel Xeon).", "RPBE single point on a slab in our DFT code, with a search for lower electronic states, 2 runs (114 to 117 atoms): 113 to 136 s each on 16 vCPUs (Intel Xeon).", "rev-vdW-DF2 force constants of an adsorbate by finite differences in our DFT code (117 atoms): 567 s on 16 vCPUs (Intel Xeon).", "rev-vdW-DF2 relaxation with a molecule's height held in our DFT code, with the learned potential PET-MAD choosing the steps, 2 runs (117 atoms): 407 to 933 s each on 16 vCPUs (AMD EPYC).", "rev-vdW-DF2 single point on a slab in our DFT code, with a search for lower electronic states (117 atoms): 292 s on 32 vCPUs (AMD EPYC).", "optB88-vdW single point on a slab in our DFT code, with a search for lower electronic states (117 atoms): 251 s on 32 vCPUs (AMD EPYC).", "RPBE single point on a slab in our DFT code, with a search for lower electronic states (117 atoms): 757 s on 32 vCPUs (AMD EPYC)."]}